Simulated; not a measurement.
{"formula": "Y11In9Ga4", "space_group": "Cmmm", "property": "orbital make-up of the electronic states", "method": {"name": "r²SCAN, with Löwdin's projections of the states", "program": "our DFT code", "known_error": "In our tests on 61 crystals, our DFT code and VASP agreed within 0.05 eV on a centre and 1 point on a share nine times in ten, but another choice of orbitals often changes a share by 10 to 60% of itself, and typically moves a centre by 0.1 eV, or by 0.3 for an early metal's d and 0.7 for a metal's p."}, "notes": ["Our DFT code projects the states on free atoms' orbitals, made orthogonal by Löwdin's method, and our own script averages over energy, so counts and shares are approximate.", "A shell's centre is the mean energy of the middle 80% of its filled states, over all its element's atoms, and its marks are the means around their 10% and 90% points. Its count includes its share of the bonds, so a formally empty shell has one too.", "Energies are from the Fermi level, and states are counted down to −17 eV. A shell may have gaps between its marks, so its centre is a mean and needn't be a level. Weight in a distant band can pull a mark far out, and the centre too.", "Densities of states are of both spins, and are converged to about 5%, except beside narrow peaks and in dips. Those at the Fermi level are averaged over about 0.1 eV, so beside a steep edge they take in its tail.", "The rest of the states lies in shells that aren't named, such as most elements' outer s, or in no orbital, as between the atoms. Most metals' empty p shells aren't projected on, so their neighbours' counts and shares take in part of that weight.", "The d shell of Y is wide enough to take in part of the neighbours' states, so its weight in the filled states and at the Fermi level can be too high.", "These states are calculated without spin–orbit coupling, which would split In 5p.", "The remaining notes are on the crystal's structure and ground state.", "r²SCAN can give a metal moments that are too large, or that the real one lacks, and can choose the wrong order."], "caution": "The crystal's structure or ground state is in some doubt; see the notes after the results.", "values": {"filled_shells": {"Y 4d": {"electrons_per_atom": 2.1, "centre_eV": -1.83, "lower_mark_eV": -5.7, "upper_mark_eV": -0.3}, "In 5s": {"electrons_per_atom": 1.1, "centre_eV": -5.76, "lower_mark_eV": -7.8, "upper_mark_eV": -2.9}, "In 5p": {"electrons_per_atom": 2.2, "centre_eV": -2.23, "lower_mark_eV": -5.9, "upper_mark_eV": -0.6}, "Ga 4s": {"electrons_per_atom": 1.1, "centre_eV": -6.52, "lower_mark_eV": -8.3, "upper_mark_eV": -3.2}, "Ga 4p": {"electrons_per_atom": 2.4, "centre_eV": -2.29, "lower_mark_eV": -6.0, "upper_mark_eV": -0.7}}, "states_at_the_fermi_level_per_eV_per_atom": 0.35, "mean_states_per_eV_per_atom_in_ranges_from_the_fermi_level": {"−1.5 to 0 eV": 0.67, "−0.3 to 0 eV": 0.5, "0 to 0.3 eV": 0.39, "0 to 1.5 eV": 0.59}, "shares_at_the_fermi_level_percent": {"Y 4d": 66, "In 5p": 20, "Ga 4p": 8, "In 5s": 1, "the rest": 4}, "states_at_the_fermi_level_per_eV_per_atom_of_its_element": {"Y 4d": 0.5, "In 5s": 0.014, "In 5p": 0.19, "Ga 4s": 0.009, "Ga 4p": 0.16}}, "structure": {"cell": {"a": 13.489, "b": 20.479, "c": 4.361}, "sites": [["Y", "2a", 0, 0, 0], ["Y", "4g", 0.2999, 0, 0], ["Y", "4i", 0, 0.1726, 0], ["Y", "4i", 0, 0.3693, 0], ["Y", "8p", 0.2426, 0.1681, 0], ["In", "2c", 0.5, 0, 0.5], ["In", "8q", 0.1152, 0.2622, 0.5], ["In", "8q", 0.1342, 0.0763, 0.5], ["Ga", "8q", 0.151, 0.4012, 0.5]], "relaxed_in": "r²SCAN", "starting_structure": "a calculated one from the Alexandria database"}, "ground_state": {"method": "r²SCAN", "program": "our DFT code", "energy_above_hull_meV_per_atom": 30, "magnetic_order": "antiferromagnetic", "kind_of_order_is_decided_in_this_method": false}, "notes_on_the_results": {"notes": ["Within 1.5 eV of the Fermi level the density of states, per eV and atom and averaged over about 0.1 eV, is highest (0.92) at −1.20 eV. It stays above half of that from −2.38 to −0.12 eV, which reaches beyond those 1.5 eV. Within 1.5 eV of the Fermi level it is lowest (0.33) at +0.05 eV.", "The remaining notes are on the crystal's structure and ground state.", "The magnetic order is undecided, since the lowest states are too close to rank with confidence."]}, "run_times": {"this_property": ["Our DFT code, r²SCAN single point with density of states (48 atoms, 4×4×4 k-mesh, 288-point k-mesh for the density of states, spin-polarised): 11 min on 16 vCPUs (Intel Xeon)."]}}